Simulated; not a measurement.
{"formula": "ThCr2B6", "space_group": "Immm", "property": "Seebeck coefficient against doping and temperature", "of": {"carriers": "electrons"}, "method": {"name": "Boltzmann equation at a constant relaxation time, on r²SCAN's bands with spin–orbit coupling", "program": "The DFT code and BoltzTraP2 26.3.1", "known_error": "In our tests on six undoped semimetals at 300 K, it had the wrong sign in four, and missed the measured coefficients by 9 to 177 μV/K. In later tests with the DFT code on ScAs and WSi₂, whose bands overlap by over 1 eV, it had the right signs, and missed their small coefficients by up to 7 μV/K. Our only test on a doped crystal whose bands overlap by over 0.1 eV in r²SCAN was Cu₃SbSe₄, which is really a semiconductor, and there it missed measured coefficients by up to 340 μV/K."}, "notes": ["Each mass is that of one parabolic band with as many electrons and the same conductivity or Seebeck coefficient. Those are of the electrons alone, and count the undoped crystal's own among them.", "The values without an axis are for grains of all orientations side by side.", "While one sign of carrier conducts, the coefficient depends on how the relaxation time changes with energy, and not on its length. The second set of values has scattering in proportion to the density of states, which in doped crystals missed measurements by more, nearly always falling short, and sometimes had the wrong sign. Among undoped semimetals it had the measured sign in CoSi, NbP, NbAs, TaAs and ScAs, but on r²SCAN's bands not in Fe₂VAl.", "Doping only moves the Fermi level in the static crystal's bands, which is crude at 10²¹ per cm³. Phonon drag and polarons are left out, and whether the crystal can be so doped or so heated isn't calculated."], "caution": "Some of these results are doubtful; see the notes after them.", "structure": {"cell": {"a": 3.107, "b": 6.553, "c": 8.341}, "sites": [["Th", "2a", 0, 0, 0], ["Cr", "4j", 0.5, 0, 0.3453], ["B", "4h", 0, 0.1404, 0.5], ["B", "8l", 0, 0.2361, 0.3035]], "relaxed_in": "r²SCAN", "starting_structure": "a measured one from the Crystallography Open Database"}, "values": {"net_doping_per_cm3": [1e+18, 1e+19, 1e+20, 1e+21], "seebeck_coefficient_microvolt_per_K": {"300 K": [13, 13, 13, 10], "600 K": [15, 15, 15, 11], "900 K": [15, 15, 15, 12]}, "seebeck_coefficient_with_scattering_by_density_of_states_microvolt_per_K": {"300 K": [9, 9, 9, 9], "600 K": [5, 5, 6, 6], "900 K": [4, 4, 5, 6]}, "seebeck_coefficient_by_axis_microvolt_per_K": {"a": {"300 K": [21, 21, 22, 21], "600 K": [26, 26, 26, 25], "900 K": [26, 26, 26, 25]}, "b": {"300 K": [16, 16, 16, 18], "600 K": [28, 28, 28, 28], "900 K": [35, 35, 35, 34]}, "c": {"300 K": [-7, -7, -8, -16], "600 K": [-21, -21, -22, -28], "900 K": [-26, -26, -26, -31]}}, "conductivity_over_relaxation_time_1e18_per_ohm_m_s": {"300 K": [230, 230, 230, 220], "600 K": [240, 240, 240, 230], "900 K": [240, 240, 240, 240]}, "conductivity_over_relaxation_time_by_axis_1e18_per_ohm_m_s": {"a": {"300 K": [320, 320, 310, 280], "600 K": [320, 320, 320, 300], "900 K": [320, 320, 320, 310]}, "b": {"300 K": [210, 210, 210, 200], "600 K": [210, 210, 210, 200], "900 K": [210, 210, 210, 200]}, "c": {"300 K": [170, 170, 170, 170], "600 K": [180, 180, 180, 190], "900 K": [190, 190, 190, 200]}}, "undoped_seebeck_coefficient_microvolt_per_K": {"300 K": 13, "600 K": 15, "900 K": 15}, "undoped_seebeck_coefficient_with_scattering_by_density_of_states_microvolt_per_K": {"300 K": 9, "600 K": 5, "900 K": 4}, "undoped_seebeck_coefficient_by_axis_microvolt_per_K": {"a": {"300 K": 21, "600 K": 26, "900 K": 26}, "b": {"300 K": 16, "600 K": 28, "900 K": 35}, "c": {"300 K": -7, "600 K": -21, "900 K": -26}}, "undoped_conductivity_over_relaxation_time_1e18_per_ohm_m_s": {"300 K": 230, "600 K": 240, "900 K": 240}, "undoped_conductivity_over_relaxation_time_by_axis_1e18_per_ohm_m_s": {"a": {"300 K": 320, "600 K": 320, "900 K": 320}, "b": {"300 K": 210, "600 K": 210, "900 K": 210}, "c": {"300 K": 170, "600 K": 180, "900 K": 190}}, "undoped_carriers_of_each_sign_per_cm3": {"300 K": 2.6e+21, "600 K": 2.7e+21, "900 K": 3.1e+21}, "fermi_level_above_the_conduction_band_bottom_eV": {"300 K": [0.53, 0.53, 0.53, 0.56], "600 K": [0.53, 0.53, 0.53, 0.56], "900 K": [0.53, 0.53, 0.53, 0.56]}, "conductivity_mass_in_electron_masses": {"300 K": [0.72, 0.72, 0.72, 0.74], "600 K": [0.72, 0.72, 0.72, 0.74], "900 K": [0.76, 0.76, 0.76, 0.79]}, "seebeck_mass_in_electron_masses": {"300 K": [1.6, 1.6, 1.6, 2.0], "600 K": [1.9, 1.9, 1.9, 2.0], "900 K": [1.8, 1.8, 1.9, 1.9]}, "overlap_of_these_bands_eV": 0.95}, "ground_state": {"method": "r²SCAN", "program": "dft", "energy_above_hull_meV_per_atom": 0, "magnetic_order": "none"}, "notes_on_the_results": {"notes": ["The undoped crystal's own electrons and holes change the coefficient by 10 μV/K or more up to 10²¹ per cm³ at 300 K, up to 10²¹ at 600 K and up to 10²¹ at 900 K, and the second set's often at heavier doping and lower temperature too. Those values, of which some even have their sign reversed, hang on the overlap, and on giving electrons and holes the same relaxation time. r²SCAN can close a real gap.", "The bands have an overlap of 0.95 eV, against an overlap of 0.98 eV without spin–orbit coupling. A narrow gap or an overlap can change much with the method, and these results with it. r²SCAN puts empty f bands too low and filled ones too high, so these results would be unreliable if the narrow f bands of Th lay near a band edge, which this calculation doesn't tell.", "Within 0.3 eV of their bottom, the conduction bands have minima at a point near k = (0.11, 0, 0.98) (2 valleys). Here k is in the reciprocal axes of the conventional cell. Valleys with a barrier of under 15 meV between them count as one.", "BoltzTraP2 interpolated the bands from 700 k-points that symmetry leaves distinct, and misses further points in and around the overlap by about 8 meV.", "If the real crystal has a gap, even HSE06 may leave it too narrow or closed, since the structure was relaxed without one, which can move the bonds that set it.", "The undoped values hang on the overlap, and the coefficient above all on the assumption that electrons and holes have the same relaxation time.", "No doping that was calculated gives the coefficient the carriers' own sign, so they have no power factor."]}, "run_times": {"this_property": ["r²SCAN+SOC single point with band energies, 4 runs (9 atoms, 640 k-points): from 15 s (bands at 78 k-points) to 21 s (bands at 269 k-points) on 16 vCPUs (AMD EPYC), summing to 73 s.", "BoltzTraP2, band interpolation and Boltzmann transport (9 atoms, 8 bands, 700 irreducible k-points): 51 s on 4 vCPUs (AMD EPYC).", "BoltzTraP2, band interpolation and search for valleys (9 atoms, 8 bands, 700 irreducible k-points): 38 s on 4 vCPUs (AMD EPYC).", "Together these used 25 vCPU-minutes."]}}